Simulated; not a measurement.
{"formula": "Zr5Ru6In", "space_group": "Immm", "property": "relaxed structure and formation energy", "method": {"name": "r²SCAN", "program": "dft", "known_error": "On alloys and other crystals with few anions or none in our tests, it missed measured formation enthalpies by 0.05 eV per atom and volumes by 1.5% on average. Its competing phases and elements may have used any of our builds. Put on one zero, their energies agreed within 0.13 meV per atom in nine of ten, but about one magnetic run in fifty ended in another state."}, "notes": ["A learned potential took the relaxation's first steps, and DFT finished it. No distortion of lower symmetry was looked for, except any that an order of spins or orbitals brings, so the crystal may be unstable against one.", "The hull is built from a list of measured and predicted phases of these elements, in the same method. Most of those were relaxed by a learned potential and then loosely by DFT, which in a few left the potential's cell as it was.", "In our tests the cohesive energies of 22 transition metals missed by 0.4 eV per atom on average, and a compound carries its elements' errors in proportion.", "The states at the Fermi level are averaged over about 0.1 eV.", "A label such as Zr1 counts that element's sites, in the structure's order.", "The formation energy is relative to ω-Zr (lower in r²SCAN than its usual form), hcp Ru and tetragonal In.", "Our list of phases has no other structure of this formula, so none was compared."], "structure": {"cell": {"a": 4.587, "b": 6.517, "c": 13.755}, "sites": [["Zr", "2a", 0, 0, 0], ["Zr", "4i", 0, 0, 0.3409], ["Zr", "4j", 0.5, 0, 0.169], ["Ru", "4h", 0, 0.2601, 0.5], ["Ru", "8l", 0, 0.2456, 0.1694], ["In", "2d", 0.5, 0, 0.5]], "relaxed_in": "r²SCAN", "before_relaxation": {"source": "a guess, made by putting other elements into a known structure and scaling its cell", "space_group": "Immm", "cell": {"a": 4.593, "b": 6.502, "c": 13.797}, "sites": [["Zr", "2a", 0, 0, 0], ["Zr", "4i", 0, 0, 0.3414], ["Zr", "4j", 0.5, 0, 0.1687], ["Ru", "4h", 0, 0.2505, 0.5], ["Ru", "8l", 0, 0.2509, 0.1658], ["In", "2d", 0.5, 0, 0.5]]}}, "values": {"formation_energy_eV_per_atom": -0.67, "energy_above_hull_meV_per_atom": 0, "cohesive_energy_eV_per_atom": 6.39, "band_gap_eV": 0.0, "states_at_fermi_level_per_eV_per_atom": 0.2, "unenhanced_sommerfeld_coefficient_mJ_per_K2_per_mol_of_atoms": 0.46, "density_g_per_cm3": 9.51, "volume_Å3_per_atom": 17.13, "magnetic_order": "none", "dimensions_of_bonding": 3, "is_polar": false, "nearest_neighbours_Å": {"Zr–Ru": 2.77, "Ru–In": 2.85}, "neighbours": {"Zr1": "8 Ru (4 at 2.78 and 4 at 2.83 Å), 2 In at 3.26 Å and 4 Zr at 3.27 Å", "Zr2": "8 Ru (2 at 2.77, 4 at 2.83 and 2 at 2.85 Å), 2 In at 3.17 Å and 4 Zr (2 at 3.26 and 2 at 3.29 Å)", "Zr3": "8 Ru (2 at 2.77 and 6 at 2.80 Å) and 6 Zr (2 at 3.26, 2 at 3.27 and 2 at 3.29 Å)", "Ru1": "6 Zr (2 at 2.77, 2 at 2.78 and 2 at 2.80 Å), 2 In at 2.85 Å and 5 Ru (1 at 3.13 and 4 at 3.27 Å)", "Ru2": "7 Zr at 2.77 to 2.85 Å, 1 In at 2.86 Å and 6 Ru at 3.19 to 3.32 Å", "In": "8 Ru (4 at 2.85 and 4 at 2.86 Å) and 6 Zr (4 at 3.17 and 2 at 3.26 Å)"}, "lowest_mixture_of_other_formulas": [{"formula": "Zr3Ru4In", "space_group": "R-3m", "share_of_atoms": 0.667, "formation_energy_eV_per_atom": -0.633, "structure_is_from": "Alexandria"}, {"formula": "ZrRu", "space_group": "Pm-3m", "share_of_atoms": 0.333, "formation_energy_eV_per_atom": -0.72, "structure_is_from": "the Materials Project"}], "energy_above_that_mixture_meV_per_atom": -8}, "notes_on_the_results": {"notes": ["No lower state came from starting with parallel spins."]}, "run_times": {"relaxation_and_ground_state": ["The learned potential PET-MAD, first guess at the structure, which DFT may not use (12 atoms): 11 s on 4 vCPUs (Intel Xeon).", "r²SCAN single point, 4 runs (12 atoms): from 12 s (160 k-points, light settings) to 28 s (160 k-points, spin-polarised, light settings) on 4 vCPUs (Intel Xeon), summing to 78 s.", "r²SCAN single point (12 atoms, 480 k-points): 15 s on 16 vCPUs (Intel Xeon).", "r²SCAN relaxation, 2 runs (12 atoms): 8 s (192 k-points, 5 steps) and 14 s (480 k-points, 4 steps) on 16 vCPUs (AMD EPYC).", "r²SCAN single point with band energies (12 atoms, 240 k-points, bands at 194 k-points): 14 s on 16 vCPUs (AMD EPYC).", "Together these used 20 vCPU-minutes."]}}